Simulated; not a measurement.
{"formula": "KNaPaCl6", "space_group": "P-31c", "property": "Bader charges", "method": {"name": "r²SCAN+rVV10, with Bader's analysis of the density", "program": "our DFT code", "known_error": "In our tests on over 100 crystals, our DFT code's and VASP's mean charges of an element differed by 0.01 e in the median, and by about 0.3 e at most, in perchlorates, where our DFT code's match a calculation with all the electrons."}, "notes": ["A Bader charge is not an oxidation state: in a salt it's usually smaller, and in an alloy it also counts how the atoms share the space.", "Our own script averages the atoms' charges, and gives any maximum of the density on a bond between two like atoms of a non-metal or metalloid to those atoms.", "The values leave out spin–orbit coupling.", "The remaining notes are on the crystal's structure and ground state.", "Few compounds of Pa have been made, so a missing competing phase is likelier than usual.", "A partly filled 5f shell has several states in r²SCAN, and a calculation can end in one that is up to 0.1 eV per atom above the lowest, with another gap and another ranking of the magnetic orders.", "r²SCAN puts the filled 5f levels of protactinium too high and the empty ones too low, so the real gap may be much wider than r²SCAN's, as it was by 1.5 to 2 eV in our tests of three dioxides.", "With spin–orbit coupling a gap in r²SCAN+rVV10 is usually too narrow, so it needn't be nearer the real one than the gap without.", "r²SCAN+rVV10 can choose the wrong magnetic order, or give one to a crystal that really has none."], "caution": "The crystal's structure or ground state is in some doubt; see the notes after the results.", "structure": {"cell": {"a": 7.067, "c": 12.899}, "sites": [["K", "2b", 0, 0, 0], ["Na", "2c", "1/3", "2/3", 0.25], ["Pa", "2d", "2/3", "1/3", 0.25], ["Cl", "12i", 0.0134, 0.3703, 0.6329]], "relaxed_in": "r²SCAN+rVV10", "starting_structure": "a calculated one from the Alexandria database"}, "values": {"mean_charges_e": {"K": 0.88, "Na": 0.88, "Pa": 2.51, "Cl": -0.71}, "mean_basin_volumes_Å3": {"K": 21.7, "Na": 9.1, "Pa": 19.6, "Cl": 36.8}}, "ground_state": {"method": "r²SCAN+rVV10", "program": "our DFT code", "energy_above_hull_meV_per_atom": 6, "magnetic_order": "ferromagnetic", "kind_of_order_is_decided_in_this_method": false}, "notes_on_the_results": {"notes": ["The basins leave out 3% of the cell, where the density is under 0.001 electrons per bohr³.", "The remaining notes are on the crystal's structure and ground state.", "The ground state's moments on protactinium are the spins alone, without the orbital moments that spin–orbit coupling brings. The real moments on protactinium, and their order, may be quite different, or they may vanish.", "The magnetic order is undecided, since the lowest states are too close to rank with confidence. The spins lie 7.1 Å or more apart and hardly couple, so they would be paramagnetic at all but the lowest temperatures."]}, "run_times": {"this_property": ["Our DFT code, r²SCAN+rVV10 single point with Bader charges (18 atoms, 75 k-points, spin-polarised): 30 s on 16 vCPUs (Intel Xeon)."]}}